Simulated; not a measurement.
{"formula": "BaAl2O4", "space_group": "P6_322", "property": "surface energy and band edges", "of": {"face": "(1 0 -1 1)", "terminations": ["O, with O at 0.59 Å and Al at 0.89 Å beneath it as cut", "O, with Al at 0.30 Å beneath it as cut"]}, "method": {"name": "r²SCAN on a slab", "program": "dft"}, "notes": ["The cut breaks 9.6 Ba–O (2.89 to 3.00 Å) and 5.8 Al–O (1.75 Å) bonds per nm², for the two new faces together.", "The slab's two sides differ, so its energy and stress are their means, and any pair of numbers is in the order of the terminations.", "The slab is bare and stoichiometric. A learned potential (PET-OMat) chose its cut.", "The remaining notes are on the crystal's structure and ground state.", "The gap in r²SCAN is typically 20 to 30% too narrow, by our tests."], "caution": "Some of these results are doubtful; see the notes after them.", "structure": {"cell": {"a": 5.203, "c": 8.894}, "sites": [["Ba", "2b", 0, 0, 0.25], ["Al", "4f", "1/3", "2/3", 0.0541], ["O", "2c", "1/3", "2/3", 0.25], ["O", "6g", 0.6463, 0, 0]], "relaxed_in": "r²SCAN", "starting_structure": "a calculated one from the Materials Project", "slab": {"atoms": 70, "thickness_A": 20.1, "surface_cell": {"a": 5.2, "b": 10.3, "gamma": 75.4}}}, "values": {"mean_surface_energy_J_per_m2": null, "ionisation_energy_eV": null, "electron_affinity_eV": null}, "ground_state": {"method": "r²SCAN", "program": "dft", "energy_above_hull_meV_per_atom": 0, "magnetic_order": "none"}, "notes_on_the_results": {"notes": ["As cut, the slab has an electric field inside, from a polar cut or from charge that passes between its sides, and it wasn't relaxed. Another termination of this face needn't have one. Such a field tilts a slab's levels, and makes its energy depend on its thickness. So its figures are unreliable, and none is given as a value."], "on_the_method": {"known_error": "None applies, since it gives no value."}}, "run_times": {"this_property": ["The learned potential PET-OMat, screening and relaxations of candidate slabs, 3 runs (at most 128 atoms): from 2.0 min (1 face) to 13 min (14 faces) on 16 vCPUs, summing to 18 min.", "r²SCAN single point, 15 runs: from 9 s (42 atoms, 16 k-points, cell with vacuum) to 9.0 min (140 atoms, 4 k-points, cell with vacuum) on 16 vCPUs, summing to 33 min.", "r²SCAN single point, 8 runs: from 7 s (14 atoms, 48 k-points) to 40 s (42 atoms, 6 k-points, cell with vacuum) on 4 vCPUs, summing to 2.5 min.", "r²SCAN single point (140 atoms, 36 k-points, cell with vacuum): 8.2 min on 32 vCPUs (AMD EPYC).", "r²SCAN relaxation in a fixed cell, 8 runs (cell with vacuum): from 25 s (28 atoms, 16 k-points, 5 steps) to 27 min (140 atoms, 4 k-points, 21 steps) on 16 vCPUs (AMD EPYC), summing to 64 min.", "r²SCAN single point with band energies, 4 runs (cell with vacuum): from 19 s (42 atoms, 16 k-points, bands at 14 k-points) to 19 min (140 atoms, 4 k-points, bands at 14 k-points) on 16 vCPUs, summing to 35 min.", "r²SCAN single point with band energies (14 atoms, 48 k-points, bands at 1 k-point): 7 s on 4 vCPUs (Intel Xeon).", "HSE06 single point with band energies (14 atoms, 48 k-points, bands at 3 k-points): 83 s on 16 vCPUs (Intel Xeon).", "HSE06 single point, 2 runs (cell with vacuum): 3.0 min (28 atoms, 9 k-points) and 9.3 min (42 atoms, 6 k-points) on 16 vCPUs.", "HSE06 single point (84 atoms, 3 k-points, cell with vacuum): 9.0 min on 32 vCPUs (AMD EPYC).", "Together these used 53 vCPU-hours.", "These runs were for 5 cuts of its faces together."]}}